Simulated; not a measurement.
{"formula": "CsHg2AlSe4", "space_group": "I222", "property": "refractive index and optical absorption", "method": {"name": "r²SCAN+rVV10 by independent particles, moved to HSE06's gap, without excitons, local fields, phonons or spin–orbit coupling", "program": "dft", "known_error": "In our tests on 54 crystals with direct gaps over 1.2 eV, it missed the refractive index measured below the gap by 3% on average, while Abbe numbers were about a quarter too high, and absorption near the edge was often only half the measured."}, "notes": ["If p, d or f levels of Hg form a band edge, spin–orbit coupling mixes them, which can brighten a weak or forbidden transition, though not one that parity forbids, and can shrink the spread between polarisations.", "The onsets share the error of HSE06's gap. In our tests on 150 semiconductors to which it gave 1 to 4 eV, HSE06 missed the measured gap by 0.3 eV on average, and was up to about 1 eV too narrow in ionic ones.", "The remaining notes are on the crystal's structure and ground state.", "The gap in r²SCAN+rVV10 is typically 20 to 30% too narrow, by our tests."], "caution": "Some of these results are doubtful; see the notes after them.", "structure": {"cell": {"a": 6.664, "b": 8.314, "c": 9.054}, "sites": [["Cs", "2a", 0, 0, 0], ["Hg", "4j", 0, 0.5, 0.1734], ["Al", "2c", 0, 0, 0.5], ["Se", "8k", 0.1998, 0.1752, 0.3483]], "relaxed_in": "r²SCAN+rVV10", "starting_structure": "a calculated one from the Alexandria database"}, "values": {"refractive_index_at_long_wavelengths": 2.34, "electronic_permittivity": 5.49, "refractive_index_at_589_nm": 2.51, "refractive_index_at_589_nm_by_polarisation": {"along a": 2.74, "along b": 2.51, "along c": 2.25}, "birefringence_at_long_wavelengths": 0.403, "birefringence_at_589_nm": 0.491, "abbe_number": null, "onset_of_direct_absorption_at_1_per_μm_eV": 2.76, "onset_above_band_gap_eV": 0.51, "onset_of_direct_absorption_at_10_per_μm_eV": 3.43, "direct_absorption_at_589_nm_per_μm": 0, "efficiency_of_an_ideal_solar_cell_0.5_μm_thick_by_direct_absorption_percent": 8.0}, "ground_state": {"method": "r²SCAN+rVV10", "program": "dft", "energy_above_hull_meV_per_atom": 28, "magnetic_order": "none"}, "notes_on_the_results": {"notes": ["Every transition is moved up by 0.64 eV, which makes the least direct gap 2.31 eV, as in HSE06. The band gap in HSE06 is 2.26 eV, and without phonons nothing is absorbed between the two.", "The transition across r²SCAN+rVV10's least direct gap, at Γ, is weak: its Kane energy 2|p|²/m is 0.01 eV, as a mean over polarisations (0.04 along a, 0.00 along b and 0.00 along c). The first transition at that point whose mean Kane energy is 1 eV or more lies 0.44 eV higher.", "Direct absorption that is under 1 per μm, but can still matter in a thick piece, begins at the least direct gap of 2.31 eV.", "Some polarisation reaches 1 per μm at 2.48 eV, and at 3.14 eV all of them do, a spread of 0.66 eV. By axis, it is first reached at 3.14 eV along a, 2.77 eV along b and 2.48 eV along c.", "Up to 9 eV, the mean ε₂, smoothed by 0.1 eV, has peaks of 7.7 at 4.7 eV, 8.4 at 5.7 eV and 5.6 at 7.4 eV.", "The mean index rises by 0.1615 from 656 to 486 nm, for an Abbe number of 9.4, which doesn't count, since the crystal absorbs at or near those wavelengths.", "Sunlight (AM1.5G) offers 9.7 mA/cm² above the band gap of 2.26 eV, of which a film 500 nm thick on a mirror, with no reflection at its front, absorbs 4.5 by direct transitions. With only the radiative loss of a perfect absorber with that gap, a film's efficiency would be 8.0%.", "Spin–orbit coupling, which is left out, narrows the least direct gap by 0.06 eV, and may move the onsets by as much."]}, "run_times": {"this_property": ["HSE06 single point with band energies (8 atoms, 45 k-points, bands at 5 k-points): 41 s on 16 vCPUs (Intel Xeon).", "r²SCAN+rVV10 single point with independent-particle optics (8 atoms, 75 k-points, 103 bands, k·p interpolation between the k-points): 83 s on 4 vCPUs (Intel Xeon).", "r²SCAN+rVV10 single point with independent-particle optics (8 atoms, 75 k-points, 1 k-point for the optics, 16 empty bands): 51 s on 4 vCPUs (Intel Xeon).", "Together these used 20 vCPU-minutes."]}}